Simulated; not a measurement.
{"formula": "WMoMn2P4", "space_group": "P-6m2", "property": "plasma frequency and Fermi velocity", "method": {"name": "r²SCAN", "program": "The DFT code and BoltzTraP2 26.3.1", "known_error": "In our tests on 28 metals, its plasma frequencies missed the measured ones by 13% in the median and were mostly too high, most of all in the magnets Fe and FeSn, at 1.7 and 2.6 times the measured."}, "notes": ["BoltzTraP2 interpolated the bands from 242 irreducible k-points. The sums over the Fermi surface are at 300 K, without spin–orbit coupling. The plasma frequency is Drude's, unscreened. All electrons are taken to have one mean free path λ, which isn't calculated. Correlations that make electrons heavier are left out.", "These are the figures of the magnetic order that is given, and can change much with that order.", "The remaining notes are on the crystal's structure and ground state.", "r²SCAN can give a metal moments that are too large, or that the real one lacks, and can choose the wrong order."], "structure": {"cell": {"a": 3.259, "c": 12.133}, "sites": [["W", "1a", 0, 0, 0], ["Mo", "1b", 0, 0, 0.5], ["Mn", "2g", 0, 0, 0.2507], ["P", "2h", "1/3", "2/3", 0.1304], ["P", "2i", "2/3", "1/3", 0.3697]], "relaxed_in": "r²SCAN", "starting_structure": "a calculated one from the Open Quantum Materials Database"}, "values": {"plasma_frequency_eV": 3.04, "rms_fermi_velocity_1e5_m_per_s": 3.33, "resistivity_times_mean_free_path_1e-16_ohm_m2": 18.9, "lowest_plasma_frequency_eV": 2.84, "highest_plasma_frequency_eV": 3.13, "resistivity_times_mean_free_path_along_best_axis_1e-16_ohm_m2": 16.7, "resistivity_times_mean_free_path_along_worst_axis_1e-16_ohm_m2": 25.8}, "ground_state": {"method": "r²SCAN", "program": "dft", "energy_above_hull_meV_per_atom": 1, "magnetic_order": "antiferromagnetic"}, "notes_on_the_results": {"notes": ["The plasma frequency is 3.13 eV in the ab plane and 2.84 along c, with a root mean square of 3.04. On their own k-mesh, these sums have 0.45 states per eV and atom at the Fermi level.", "The resistivity times λ is 16.7 × 10⁻¹⁶ Ω m² in the ab plane and 25.8 along c, with a harmonic mean of 18.9."]}, "run_times": {"this_property": ["r²SCAN single point with band energies, 3 runs (8 atoms, 900 k-points, spin-polarised): from 13 s (bands at 88 k-points) to 33 s (bands at 320 k-points) on 16 vCPUs (AMD EPYC), summing to 59 s.", "BoltzTraP2, band interpolation and Boltzmann transport, 2 runs (8 atoms, 8 bands): 4 s (88 irreducible k-points) and 4 s (242 irreducible k-points) on 4 vCPUs (AMD EPYC).", "Together these used 16 vCPU-minutes."]}}